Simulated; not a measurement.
{"formula": "Cs3VCl6·4H2O", "space_group": "Immm", "property": "relaxed structure and formation energy", "method": {"name": "r²SCAN+U (U = 1 eV on V)", "program": "dft", "known_error": "On oxides and halides with a U in our tests, it missed measured formation enthalpies by 0.03 eV per atom and volumes by 1% on average. Its competing phases and elements may have used any of our builds. Put on one zero, their energies agreed within 0.13 meV per atom in nine of ten, but about one magnetic run in fifty ended in another state."}, "notes": ["A learned potential took the relaxation's first steps, and DFT finished it. No distortion of lower symmetry was looked for, except any that an order of spins or orbitals brings, so the crystal may be unstable against one.", "The hull is built from a list of measured and predicted phases of these elements, in the same method. Most of those were relaxed by a learned potential and then loosely by DFT, which in a few left the potential's cell as it was.", "The energies of the metals with a U, and of O₂, F₂ and Cl₂, each have a shift that is fitted to measured formation enthalpies.", "The formation energy leaves out zero-point energy, which matters with so much hydrogen.", "A label such as Cs1 counts that element's sites, in the structure's order.", "The formation energy is relative to bcc Cs, V's fitted energy, O₂'s fitted energy, H₂ molecules and Cl₂'s fitted energy.", "Our list of phases has no other structure of this formula, so none was compared.", "The relaxed crystal is itself among the listed phases, one from the Materials Project.", "In our tests on five chlorides and bromides, the gap in r²SCAN with a U was up to 1.5 eV too narrow.", "r²SCAN+U can choose the wrong magnetic order, or give one to a crystal that really has none."], "caution": "Some of these results are doubtful; see the notes after them.", "values": {"formation_energy_eV_per_atom": -1.538, "energy_above_hull_meV_per_atom": 0, "band_gap_eV": 2.04, "gap_is_direct": false, "least_direct_gap_eV": 2.05, "density_g_per_cm3": 2.7, "volume_Å3_per_atom": 20.53, "magnetic_order": "ferromagnetic", "kind_of_order_is_decided_in_this_method": false, "net_moment_μB_per_formula_unit": 2.0, "dimensions_of_bonding": 3, "is_polar": false, "nearest_neighbours_Å": {"O–H": 0.99, "V–O": 1.99, "H–Cl": 2.06, "V–Cl": 2.38, "Cs–Cl": 3.46}, "neighbours": {"Cs1": "8 Cl (4 at 3.46 and 4 at 3.53 Å) [CsCl₈ cube]", "Cs2": "8 Cl (2 at 3.52, 4 at 3.69 and 2 at 3.77 Å) [CsCl₈ cube]", "V": "4 O at 1.99 Å and 2 Cl at 2.38 Å [VO₄Cl₂ octahedron]", "O": "2 H at 0.99 Å (108° apart) and 1 V at 1.99 Å", "H": "1 O at 0.99 Å, facing 1 Cl at 2.06 Å (O–H···Cl 167°)", "Cl1": "1 V at 2.38 Å and 4 Cs (2 at 3.53 and 2 at 3.77 Å)", "Cl2": "2 H at 2.06 Å (bonded to other atoms) and 4 Cs (1 at 3.46, 1 at 3.52 and 2 at 3.69 Å)"}, "lowest_mixture_of_other_formulas": [{"formula": "VCl3·6H2O", "space_group": "P2_1/c", "share_of_atoms": 0.667, "formation_energy_eV_per_atom": -1.211, "structure_is_from": "the Materials Project"}, {"formula": "CsCl", "space_group": "Pm-3m", "share_of_atoms": 0.182, "formation_energy_eV_per_atom": -2.236, "structure_is_from": "the Materials Project"}, {"formula": "Cs3VCl6", "space_group": "C2/c", "share_of_atoms": 0.151, "formation_energy_eV_per_atom": -2.02, "structure_is_by_analogy": true}], "energy_above_that_mixture_meV_per_atom": -18}, "measured": ["Measured: density 2.74 g/cm³ (single crystal)."], "structure": {"cell": {"a": 6.054, "b": 8.387, "c": 17.791}, "sites": [["Cs", "2a", 0, 0, 0], ["Cs", "4j", 0.5, 0, 0.1862], ["V", "2c", 0.5, 0.5, 0], ["O", "8m", 0.2305, 0, 0.4201], ["H", "16o", 0.1992, 0.4047, 0.1023], ["Cl", "4h", 0, 0.2842, 0.5], ["Cl", "8l", 0, 0.2434, 0.1572]], "relaxed_in": "r²SCAN+U (U = 1 eV on V)", "before_relaxation": {"source": "a calculated one from the Materials Project", "space_group": "Immm", "cell": {"a": 6.117, "b": 8.456, "c": 17.884}, "sites": [["Cs", "2a", 0, 0, 0], ["Cs", "4j", 0.5, 0, 0.1871], ["V", "2c", 0.5, 0.5, 0], ["O", "8m", 0.233, 0, 0.4193], ["H", "16o", 0.1996, 0.4029, 0.1031], ["Cl", "4h", 0, 0.2845, 0.5], ["Cl", "8l", 0, 0.2431, 0.1571]]}}, "notes_on_the_results": {"notes": ["Another state ties with parallel spins, which are shown by convention.", "The lowest orders that were compared lie within 1 meV per magnetic atom of each other, so in this method the crystal would order only below about 10 K, if at all, unless other pairs of spins couple more strongly.", "The magnetic order is undecided, since the lowest states are too close to rank with confidence.", "Occupations of the d shells' natural orbitals, out of 1 for each spin, with U = 1 eV on V: V, majority 0.99 × 2, 0.24 × 2, 0.14 and minority 0.22, 0.20, 0.10, 0.05 × 2.", "The electrons with a U may settle in several states, and this is the lowest that a search found in this cell.", "The band gap is indirect, from the zone-boundary point k = (0.5, 0, 0.5) to the zone-boundary point k = (0, 0, 1). Both edges of the gap belong to the majority spin. The least direct gap within one spin lies at the zone-boundary point k = (0, 0.5, 0.5). Here k is in the reciprocal axes of the conventional cell."]}, "run_times": {"relaxation_and_ground_state": ["The learned potential PET-OMat, first guess at the structure, which DFT may not use (22 atoms): 12 s on 4 vCPUs (Intel Xeon).", "r²SCAN+U single point, 8 runs (22 atoms): from 13 s (24 k-points, light settings) to 42 s (24 k-points, spin-polarised) on 4 vCPUs (Intel Xeon), summing to 3.2 min.", "r²SCAN+U single point, 8 runs (spin-polarised): from 7 s (44 atoms, 12 k-points, light settings) to 59 s (44 atoms, 24 k-points, light settings) on 16 vCPUs, summing to 2.8 min.", "r²SCAN+U search for the lowest filling of the orbitals, 2 runs (22 atoms, 9 k-points, spin-polarised, light settings): 23 to 58 s each on 4 vCPUs (Intel Xeon).", "r²SCAN+U relaxation (22 atoms, 24 k-points, spin-polarised, 5 steps): 9 s on 16 vCPUs (AMD EPYC).", "r²SCAN+U single point with band energies, 2 runs (22 atoms, 128 k-points, spin-polarised): 19 s (bands at 58 k-points) and 57 s (bands at 47 k-points) on 16 vCPUs.", "Together these used 86 vCPU-minutes."]}}